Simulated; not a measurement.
{"formula": "Zr2RuAl3", "space_group": "R-3m", "property": "Mössbauer parameters", "of": {"nucleus": "99Ru"}, "method": {"name": "r²SCAN", "program": "dft", "known_error": "In our tests its isomer shifts missed 11 measured ones by 0.06 mm/s on average, of a range of 1.9."}, "notes": ["The parameters are for atoms at rest. Velocities are for the γ ray of 89.4 keV. The coupling is eQVzz, for the excited level's tabulated quadrupole moment Q of +231 mb (Stone, IAEA, INDC(NDS)-0833, 2021).", "The isomer shift is against Ru metal, from the density at the nucleus by a straight line that is fitted to the measured shifts of 11 sites. Four of those are complex ions, which we calculated in salts of our own choice. We haven't compared this nucleus's calculated couplings with measured ones."], "caution": "The crystal's structure or ground state is in some doubt; see the notes after the results.", "structure": {"cell": {"a": 5.276, "c": 12.753}, "sites": [["Zr", "6c", 0, 0, 0.3712], ["Ru", "3a", 0, 0, 0], ["Al", "9d", 0.5, 0, 0.5]], "relaxed_in": "r²SCAN", "starting_structure": "a calculated one from the Alexandria database"}, "values": {"sites": {"Ru": {"isomer_shift_mm_per_s": -0.19, "quadrupole_coupling_mm_per_s": 0.34, "Vzz_1e21_V_per_m2": 4.42, "asymmetry": 0, "Vzz_axis": "along c"}}}, "ground_state": {"method": "r²SCAN", "program": "dft", "energy_above_hull_meV_per_atom": 24, "magnetic_order": "none", "kind_of_order_is_decided_in_this_method": false}, "notes_on_the_results": {"notes": ["By Löwdin's projections, Ru's d orbitals hold 7.50 electrons, and dxy + dx²−y² − (dxz + dyz)/2 − dz² is −0.07, with z along the axis of Vzz. These counts move charge from anions to cations, so they compare only between sites with like neighbours, and to about 0.03 electron. A positive imbalance makes Vzz more positive, but uneven p orbitals, which aren't counted, often outweigh it.", "The remaining notes are on the crystal's structure and ground state.", "Another structure of this formula, one from OQMD in space group P6_3/mmc, lies 20 meV per atom below the crystal.", "The magnetic order is undecided, since the lowest states are too close to rank with confidence."]}, "run_times": {"this_property": ["r²SCAN single point with electric field gradients (6 atoms, 16×16×16 k-mesh): 7 s on 16 vCPUs (AMD EPYC).", "r²SCAN single point with electric field gradients (6 atoms, 12×12×12 k-mesh): 11 s on 4 vCPUs (AMD EPYC).", "r²SCAN single point (6 atoms, 1,024 k-points): 9 s on 4 vCPUs (AMD EPYC).", "Together these used 3.2 vCPU-minutes."]}}